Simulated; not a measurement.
{"material": "amorphous SiO₂/largely crystalline HfO₂ with an oxide layer of Pa", "family": "dipole layers between amorphous silica and largely crystalline hafnia", "design": {"dopant": "Pa", "codopant": null, "share": 50}, "added_cations_1e14_per_cm2": {"Pa": 7.26}, "method": "Learned potentials made this structure. NEP89 quenched the two films, and PET-MAD relaxed them, and then, with every mass set to 25 u, melted the middle of the stack at 5000 K, held it at 3200 K for 4.5 ps, cooled it to 1400 K in 9 ps and then to 100 K, and relaxed it. r²SCAN at 500 eV (PAW, Γ point, dipole correction) then relaxed it for up to 12 steps, towards 0.12 eV/Å. Atoms tagged 0 stayed where the potentials put them, and those tagged 2 moved as one body. The undoped stacks' and crystalline oxides' values were calculated beforehand in the DFT code, with the same PAW files. A threshold shift is the vacuum step of a blank, which is the same stack with a layer of HfO₂, less this stack's.", "check_against_measurements": "This method missed its check: for six elements, differences between mean shifts were 0.32 V off, where 0.25 was allowed and predicting no change gives 0.44. That supports a large change's direction, and not its size. The other quantities are unchecked. No measured shift was compared for Pa.", "limits": "There is no silicon channel, gate metal or fixed charge, and the layer was put at the interface by hand. The potentials have no explicit long-range electrostatics. PET-MAD's energies favour large dipoles more than r²SCAN's do, so it probably exaggerates differences between layers. The slab's free faces can set its gap. The melt's height is fixed by an assumed volume for each oxide, which the added thickness mostly repeats.", "note": "This is one small glass. Its step scatters from glass to glass by 0.6 to 1.2 V, depending on the layer, so only the mean of many is a prediction. A state's shares are as the DFT code divides it among the atoms, and another division would give other shares.", "zero_of_the_shifts": "The blank only adds HfO₂ to HfO₂, which should shift nothing, yet its vacuum step lies 0.26 ± 0.05 V from that of the stack with no layer, for an unknown cause. So the zero of these shifts is unsure by about that much, and those from the blank were mostly more negative than the measured ones.", "threshold_shift_of_all_cells_V": {"mean": -0.263, "standard_error": 0.056, "cells": 127, "mean_from_the_stack_with_no_layer": 0.001}, "r2SCAN": {"vacuum_step_hafnia_less_silica_eV": -1.749, "slab_gap_eV": 3.075, "highest_filled_state_shares": {"Si": 0.02, "O": 0.92, "Hf": 0.0, "Pa": 0.05}, "lowest_empty_state_shares": {"Si": 0.0, "O": 0.1, "Hf": 0.01, "Pa": 0.9}, "threshold_shift_V": -0.393, "largest_force_left_eV_per_angstrom": 0.095, "dopants": {"Pa": {"effective_coordination_number": 5.67, "oxygen_bond_angstrom": 2.194, "share_of_its_oxygens_on_Si": 0.23, "share_of_its_oxygens_on_Hf": 0.47}}, "Si_O_Si_bridges": 43, "oxygens_on_one_Si": 10, "O_O_bonds": 0}, "structure_from_the_learned_potentials": {"cell_angstrom": [10.5, 10.5, 30.0], "elements": "Si Si O O O Si O Si Si O O Si O O Si O O O O O O Si O O Si Si Si Si O O O Si O O O O Si O Si O O O O O Si O O O Si O O Si O Si O O Si O O O Si O Si O O O O O Si O Si O Hf O Hf O O O O O O O O O Hf Hf Hf Hf O O O O O O O Hf Hf Hf O O O O O Hf Hf O O O O Hf O Hf O O O Hf O Hf Hf O Hf O O Hf O O O O Hf Hf Hf O Hf O O O O O Hf O Hf O O O Pa O O O O O O Pa O O O Pa Pa O O O O O O O Pa O O Pa Pa O O Pa", "tags": "1101001110111000010010110100001001100010000000110111110001011111001110111111111111212121212221121122212222212222121221221212122121211121211112221111111111111111111111111111", "positions_angstrom": [[6.367, 7.662, 15.369], [4.692, 7.885, 10.116], [6.332, 1.3, 5.284], [9.875, 5.833, 20.236], [5.314, 8.679, 8.491], [4.929, 1.329, 6.138], [3.751, 1.368, 12.052], [7.658, 5.473, 9.808], [1.428, 10.46, 14.179], [9.841, 3.925, 7.011], [7.024, 4.765, 11.117], [6.556, 8.858, 12.332], [9.286, 0.814, 11.892], [1.359, 10.039, 5.531], [8.41, 9.022, 7.478], [3.289, 8.158, 5.711], [5.456, 6.79, 6.507], [8.712, 6.698, 10.27], [3.045, 9.826, 7.724], [9.927, 9.384, 7.049], [6.422, 8.243, 13.816], [8.284, 3.799, 7.473], [1.85, 3.124, 11.433], [2.408, 8.526, 16.761], [10.483, 0.13, 6.176], [0.008, 10.267, 11.651], [7.74, 1.018, 6.058], [6.879, 6.454, 7.202], [4.402, 2.863, 6.218], [0.426, 1.409, 7.046], [1.323, 0.569, 11.113], [3.821, 6.833, 6.49], [3.861, 0.31, 5.447], [6.362, 4.588, 14.58], [1.712, 1.428, 13.552], [8.003, 7.577, 6.873], [0.567, 2.962, 7.437], [3.082, 6.84, 7.968], [0.981, 3.931, 10.278], [7.867, 2.301, 7.045], [8.279, 9.181, 9.07], [9.19, 0.723, 5.305], [6.716, 6.516, 8.821], [3.444, 5.372, 5.864], [4.472, 10.071, 8.497], [1.948, 3.514, 6.863], [10.5, 7.03, 14.036], [4.432, 0.089, 10.002], [2.856, 9.693, 6.093], [7.736, 6.789, 15.7], [5.935, 2.141, 10.762], [3.257, 5.693, 9.096], [5.934, 7.993, 11.116], [5.057, 0.868, 11.262], [8.104, 3.951, 9.065], [0.556, 2.949, 9.055], [3.469, 4.04, 6.813], [4.096, 2.94, 14.84], [7.447, 10.14, 6.84], [7.909, 0.14, 17.977], [6.378, 3.385, 11.739], [0.467, 9.641, 13.103], [8.73, 1.749, 13.131], [4.322, 0.169, 17.549], [3.98, 4.497, 8.318], [5.157, 0.792, 7.671], [1.871, 5.164, 9.697], [8.099, 8.813, 11.825], [2.177, 1.639, 12.003], [7.414, 4.981, 6.777], [8.77, 8.348, 10.411], [10.267, 8.978, 10.681], [7.806, 7.04, 20.598], [9.466, 8.212, 20.973], [9.342, 9.405, 18.968], [2.385, 0.437, 19.821], [7.606, 2.762, 19.155], [4.372, 6.622, 12.965], [6.338, 8.955, 16.338], [7.399, 5.195, 20.061], [3.072, 4.515, 16.898], [9.462, 2.806, 21.08], [2.454, 9.639, 24.707], [5.789, 4.417, 17.525], [2.452, 2.955, 23.182], [9.186, 0.468, 16.297], [5.951, 8.204, 23.187], [9.779, 7.016, 15.855], [4.202, 6.801, 22.701], [5.886, 2.651, 21.108], [9.454, 9.635, 24.712], [7.702, 9.323, 22.895], [2.451, 1.579, 24.654], [9.353, 0.36, 20.428], [0.712, 0.116, 15.614], [4.204, 0.29, 24.279], [0.876, 7.184, 20.355], [5.832, 4.035, 19.495], [2.452, 6.829, 24.657], [0.702, 9.322, 22.892], [0.705, 6.802, 22.701], [5.875, 0.252, 20.037], [0.702, 4.072, 22.889], [5.952, 2.956, 23.182], [7.703, 0.288, 24.28], [2.45, 4.388, 24.708], [7.701, 6.803, 22.701], [9.611, 2.455, 16.434], [4.201, 1.552, 22.698], [7.703, 5.539, 24.28], [0.705, 1.551, 22.696], [9.453, 2.955, 23.181], [8.882, 4.816, 17.651], [5.954, 4.384, 24.711], [5.996, 7.836, 21.094], [4.202, 5.539, 24.283], [7.704, 1.551, 22.697], [6.003, 9.505, 18.176], [0.703, 5.538, 24.28], [9.453, 6.826, 24.655], [0.668, 1.707, 20.375], [4.203, 4.073, 22.894], [2.513, 8.107, 21.141], [9.453, 8.205, 23.186], [0.455, 3.184, 18.974], [4.206, 9.325, 22.89], [9.452, 1.575, 24.65], [7.632, 8.243, 18.993], [2.454, 8.205, 23.185], [4.159, 7.143, 20.415], [0.703, 0.29, 24.278], [2.286, 1.944, 16.983], [4.068, 1.416, 20.572], [8.53, 0.799, 14.446], [5.952, 9.633, 24.716], [0.762, 6.023, 16.875], [9.453, 4.386, 24.709], [2.418, 2.595, 21.081], [7.557, 1.339, 20.513], [3.357, 8.389, 10.965], [9.188, 4.138, 19.508], [5.954, 1.573, 24.649], [7.703, 4.073, 22.892], [5.95, 6.824, 24.657], [4.183, 4.912, 14.033], [4.363, 6.29, 10.082], [5.922, 10.358, 12.209], [4.398, 2.575, 18.998], [4.681, 8.016, 18.664], [7.417, 2.636, 12.749], [10.227, 4.532, 11.083], [0.05, 4.889, 13.21], [5.001, 3.907, 12.387], [2.746, 9.507, 14.156], [1.506, 4.086, 14.694], [2.52, 7.723, 12.934], [4.488, 2.424, 16.782], [2.413, 6.433, 19.213], [1.849, 5.84, 12.389], [2.655, 6.575, 14.86], [6.482, 2.221, 16.296], [4.596, 5.283, 20.265], [9.532, 8.877, 16.759], [9.499, 4.938, 15.168], [3.069, 6.598, 17.037], [0.102, 0.536, 18.21], [9.842, 2.893, 13.417], [2.054, 10.341, 17.678], [0.812, 3.74, 16.609], [5.086, 6.711, 15.717], [0.678, 8.574, 18.972], [7.538, 4.218, 16.119]]}, "structure_after_r2SCAN": {"cell_angstrom": [10.5, 10.5, 30.0], "elements": "Si Si O O O Si O Si Si O O Si O O Si O O O O O O Si O O Si Si Si Si O O O Si O O O O Si O Si O O O O O Si O O O Si O O Si O Si O O Si O O O Si O Si O O O O O Si O Si O Hf O Hf O O O O O O O O O Hf Hf Hf Hf O O O O O O O Hf Hf Hf O O O O O Hf Hf O O O O Hf O Hf O O O Hf O Hf Hf O Hf O O Hf O O O O Hf Hf Hf O Hf O O O O O Hf O Hf O O O Pa O O O O O O Pa O O O Pa Pa O O O O O O O Pa O O Pa Pa O O Pa", "tags": "1101001110111000010010110100001001100010000000110111110001011111001110111111111111212121212221121122212222212222121221221212122121211121211112221111111111111111111111111111", "positions_angstrom": [[6.532, 7.963, 15.342], [4.728, 7.924, 10.089], [6.332, 1.3, 5.284], [10.045, 6.398, 20.125], [5.314, 8.679, 8.491], [4.929, 1.329, 6.138], [3.854, 1.49, 11.986], [7.716, 5.516, 9.772], [1.528, 10.671, 14.061], [9.841, 3.925, 7.011], [7.109, 4.869, 11.113], [6.642, 8.989, 12.256], [9.368, 0.973, 11.735], [1.359, 10.039, 5.531], [8.41, 9.022, 7.478], [3.289, 8.158, 5.711], [5.456, 6.79, 6.507], [8.796, 6.742, 10.185], [3.045, 9.826, 7.724], [9.927, 9.384, 7.049], [6.549, 8.457, 13.773], [8.284, 3.799, 7.473], [1.933, 3.224, 11.326], [2.634, 8.936, 16.683], [10.483, 0.13, 6.176], [0.081, 10.403, 11.541], [7.74, 1.018, 6.058], [6.879, 6.454, 7.202], [4.402, 2.863, 6.218], [0.426, 1.409, 7.046], [1.427, 0.659, 11.005], [3.821, 6.833, 6.49], [3.861, 0.31, 5.447], [6.59, 4.961, 14.45], [1.777, 1.625, 13.411], [8.003, 7.577, 6.873], [0.567, 2.962, 7.437], [3.082, 6.84, 7.968], [1.008, 3.992, 10.208], [7.867, 2.301, 7.045], [8.279, 9.181, 9.07], [9.19, 0.723, 5.305], [6.716, 6.516, 8.821], [3.444, 5.372, 5.864], [4.472, 10.071, 8.497], [1.948, 3.514, 6.863], [10.808, 7.289, 13.895], [4.472, 0.152, 9.98], [2.856, 9.693, 6.093], [7.908, 7.118, 15.67], [5.964, 2.289, 10.653], [3.298, 5.718, 9.094], [5.981, 8.118, 11.067], [5.147, 0.982, 11.172], [8.104, 3.951, 9.065], [0.556, 2.949, 9.055], [3.469, 4.04, 6.813], [4.229, 3.374, 14.819], [7.447, 10.14, 6.84], [8.087, 0.559, 17.807], [6.416, 3.492, 11.673], [0.508, 9.859, 13.038], [8.797, 1.881, 12.989], [4.492, 0.683, 17.489], [3.98, 4.497, 8.318], [5.157, 0.792, 7.671], [1.876, 5.237, 9.647], [8.191, 8.847, 11.792], [2.285, 1.748, 11.874], [7.414, 4.981, 6.777], [8.853, 8.386, 10.378], [10.342, 9.065, 10.633], [7.987, 7.576, 20.49], [9.641, 8.777, 20.852], [9.522, 9.908, 18.884], [2.529, 0.989, 19.733], [7.814, 3.278, 19.044], [4.445, 7.008, 12.881], [6.476, 9.3, 16.253], [7.591, 5.761, 19.822], [3.16, 4.873, 16.914], [9.668, 3.384, 20.978], [2.648, 10.238, 24.593], [5.99, 4.711, 17.347], [2.646, 3.554, 23.067], [9.369, 0.774, 16.159], [6.145, 8.803, 23.073], [9.949, 7.346, 15.704], [4.396, 7.4, 22.587], [6.077, 3.23, 20.99], [9.647, 10.234, 24.598], [7.895, 9.922, 22.78], [2.645, 2.178, 24.54], [9.538, 0.925, 20.286], [0.91, 0.398, 15.524], [4.398, 0.889, 24.165], [1.076, 7.731, 20.275], [6.025, 4.547, 19.358], [2.646, 7.429, 24.543], [0.896, 9.922, 22.777], [0.899, 7.401, 22.586], [6.071, 0.805, 19.938], [0.896, 4.672, 22.775], [6.146, 3.555, 23.068], [7.897, 0.888, 24.166], [2.644, 4.987, 24.594], [7.894, 7.402, 22.587], [9.691, 2.81, 16.24], [4.395, 2.151, 22.584], [7.896, 6.138, 24.166], [0.898, 2.15, 22.582], [9.646, 3.554, 23.067], [9.255, 5.132, 17.473], [6.147, 4.983, 24.596], [6.182, 8.396, 20.99], [4.396, 6.138, 24.168], [7.897, 2.15, 22.583], [6.178, 9.99, 18.048], [0.897, 6.138, 24.165], [9.646, 7.425, 24.54], [0.881, 2.25, 20.339], [4.396, 4.672, 22.779], [2.704, 8.691, 21.031], [9.646, 8.804, 23.071], [0.64, 3.654, 18.866], [4.399, 9.924, 22.776], [9.646, 2.174, 24.536], [7.793, 8.77, 18.909], [2.647, 8.805, 23.07], [4.349, 7.693, 20.324], [0.897, 0.889, 24.163], [2.419, 2.31, 16.887], [4.244, 1.933, 20.465], [8.676, 0.942, 14.31], [6.146, 10.232, 24.602], [0.962, 6.438, 16.749], [9.647, 4.985, 24.594], [2.614, 3.165, 20.977], [7.739, 1.888, 20.433], [3.361, 8.444, 10.868], [9.361, 4.692, 19.405], [6.147, 2.172, 24.535], [7.897, 4.672, 22.777], [6.143, 7.424, 24.542], [4.449, 5.296, 13.918], [4.413, 6.32, 10.067], [6.065, 10.508, 12.103], [4.556, 3.099, 18.916], [4.841, 8.537, 18.566], [7.425, 2.689, 12.671], [10.31, 4.632, 11.071], [0.255, 4.974, 13.155], [5.067, 4.077, 12.33], [2.82, 9.697, 13.98], [1.559, 4.234, 14.691], [2.482, 7.885, 12.86], [4.623, 2.865, 16.729], [2.569, 6.954, 19.158], [2.111, 5.858, 12.458], [2.851, 6.84, 14.817], [6.669, 2.559, 16.131], [4.818, 5.845, 20.068], [9.718, 9.178, 16.638], [9.635, 5.264, 15.001], [3.222, 6.978, 16.944], [0.234, 0.946, 17.985], [9.842, 3.087, 13.294], [2.194, 10.733, 17.598], [0.924, 4.096, 16.636], [5.241, 7.025, 15.704], [0.902, 9.143, 18.896], [7.776, 4.381, 15.984]]}, "run_times": ["melt and quench of 2 cells with the learned potential PET-MAD, 64 runs (172 atoms): 2,159 to 5,336 s each on 4 vCPUs (AMD EPYC, Intel Xeon).", "r²SCAN relaxation, 128 runs (172 atoms): 265 to 5,356 s each on 16 vCPUs (AMD EPYC, Intel Xeon).", "HSE06 single point, 4 runs (172 atoms): 489 to 1,378 s each on 16 vCPUs (AMD EPYC, Intel Xeon)."]}